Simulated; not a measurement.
{"formula": "SrMg3Al8", "space_group": "P3m1", "property": "electric field gradients and quadrupole couplings", "method": {"name": "r²SCAN", "program": "dft", "known_error": "In our tests on 74 crystals, 83 quadrupole couplings of various elements lay typically 10% from the measured ones, and within 25% four times in five, though small ones can be far off."}, "notes": ["The gradients are for atoms at rest. Vzz is the tensor's principal value of largest size. A coupling is the size of eQVzz/h, for the isotope's tabulated quadrupole moment Q (Stone, IAEA, INDC(NDS)-0833, 2021). A site's number counts its element's sites in the structure's order."], "caution": "Some of these results are doubtful; see the notes after them.", "structure": {"cell": {"a": 5.498, "c": 9.052}, "sites": [["Sr", "1a", 0, 0, 0], ["Mg", "1a", 0, 0, 0.38], ["Mg", "1b", "1/3", "2/3", 0.4989], ["Mg", "1b", "1/3", "2/3", 0.8495], ["Al", "1c", "2/3", "1/3", 0.4421], ["Al", "1c", "2/3", "1/3", 0.934], ["Al", "3d", 0.4973, 0.5027, 0.1992], ["Al", "3d", 0.8365, 0.1635, 0.6783]], "relaxed_in": "r²SCAN", "starting_structure": "a calculated one from the Alexandria database"}, "values": {"sites": {"Sr": {"Vzz_1e21_V_per_m2": -0.5, "asymmetry": 0.0, "isotope": "87Sr", "quadrupole_coupling_size_MHz": 3.68, "highest_NQR_line_MHz": 0.614}, "Mg1": {"Vzz_1e21_V_per_m2": -0.34, "asymmetry": 0.0, "isotope": "25Mg", "quadrupole_coupling_size_MHz": 1.66, "highest_NQR_line_MHz": 0.497}, "Mg2": {"Vzz_1e21_V_per_m2": -0.36, "asymmetry": 0.0, "isotope": "25Mg", "quadrupole_coupling_size_MHz": 1.71, "highest_NQR_line_MHz": 0.513}, "Mg3": {"Vzz_1e21_V_per_m2": 0.06, "asymmetry": 0.0, "isotope": "25Mg", "quadrupole_coupling_size_MHz": 0.292, "highest_NQR_line_MHz": 0.088}, "Al1": {"Vzz_1e21_V_per_m2": -0.8, "asymmetry": 0.0, "Vzz_axis": "along c", "isotope": "27Al", "quadrupole_coupling_size_MHz": 2.83, "highest_NQR_line_MHz": 0.85}, "Al2": {"Vzz_1e21_V_per_m2": 0.74, "asymmetry": 0.0, "Vzz_axis": "along c", "isotope": "27Al", "quadrupole_coupling_size_MHz": 2.62, "highest_NQR_line_MHz": 0.787}, "Al3": {"Vzz_1e21_V_per_m2": 0.98, "asymmetry": 0.44, "Vzz_axis": "along c", "isotope": "27Al", "quadrupole_coupling_size_MHz": 3.46, "highest_NQR_line_MHz": 1.0}, "Al4": {"Vzz_1e21_V_per_m2": -0.86, "asymmetry": 0.58, "Vzz_axis": "at 20° to its shortest bond (to Al)", "isotope": "27Al", "quadrupole_coupling_size_MHz": 3.06, "highest_NQR_line_MHz": 0.869}}}, "ground_state": {"method": "r²SCAN", "program": "dft", "energy_above_hull_meV_per_atom": 58, "magnetic_order": "none"}, "notes_on_the_results": {"notes": ["At Al1, a coarser mesh of k-points changes the gradient by 9%.", "At Al2, a coarser mesh of k-points changes the gradient by 8%.", "At Al4, a coarser mesh of k-points changes the gradient by 5%.", "By Löwdin's projections, Al1's p orbital along the axis of Vzz holds 0.72 electrons, and the two across it 0.91 each on average; Al3's p orbital along the axis of Vzz holds 0.81 electrons, and the two across it 0.78 each on average; Al4's p orbital along the axis of Vzz holds 0.74 electrons, and the two across it 0.86 each on average. These counts move charge from anions to cations, so they compare only between sites with like neighbours, and to about 0.03 electron. In our tests an imbalance of under 0.2 electron followed the gradient poorly.", "At Sr, Mg1, Mg2 and Mg3, a coarser mesh of k-points may change the gradient by up to a quarter, or by 0.04 × 10²¹ V/m² where it is small."]}, "run_times": {"this_property": ["r²SCAN single point with electric field gradients (12 atoms, 972 k-points): 14 s on 16 vCPUs (Intel Xeon).", "r²SCAN single point with electric field gradients (12 atoms, 450 k-points): 22 s on 4 vCPUs (AMD EPYC).", "r²SCAN single point (12 atoms, 450 k-points): 27 s on 4 vCPUs (AMD EPYC).", "Together these used 7.0 vCPU-minutes."]}}